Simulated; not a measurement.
{"formula": "La2Si2O7", "space_group": "P2_1/c", "property": "electronic permittivity and Born charges", "method": {"name": "HSE06 perturbation theory, with the ions held, on the structure from r²SCAN", "program": "dft", "known_error": "In our tests of HSE06 on 19 crystals without moments, the electronic permittivity was typically 2% from the measured one, and at worst 35% too low."}, "notes": ["Those differ slightly, which adds to the error of any difference between the runs, and can by itself fail a check.", "The indices and the reflectance, at normal incidence, hold well below the gap and above the vibrations, and the polarisability is by Clausius and Mossotti's relation. A single permittivity is a mean over directions, and the single index and the reflectance follow from the mean electronic permittivity. The principal indices are listed lowest first, and the birefringence is their spread.", "Tensors have x along a and y in the plane of a and b, and a Born tensor is that of the atom at its site's listed position, with a row for each direction of the field. An element's sites are numbered in the structure's order.", "The structure's stability wasn't tested in HSE06.", "The remaining notes are on the crystal's structure and ground state.", "A crystal with this formula and space group has been made, but this one began from another, predicted structure, and needn't have the same arrangement of atoms.", "The gap in r²SCAN is typically 20 to 30% too narrow, by our tests."], "caution": "Some of these results are doubtful; see the notes after them.", "structure": {"cell": {"a": 4.713, "b": 11.574, "c": 5.885, "beta": 95.57}, "sites": [["La", "4e", 0.3769, 0.1478, 0.5942], ["Si", "4e", 0.1382, 0.6086, 0.3656], ["O", "2a", 0, 0, 0], ["O", "4e", 0.1194, 0.1938, 0.2323], ["O", "4e", 0.2839, 0.5556, 0.1463], ["O", "4e", 0.3681, 0.6773, 0.5384]], "relaxed_in": "r²SCAN", "starting_structure": "a calculated one from the Open Quantum Materials Database"}, "values": {"electronic_permittivity": 3.07, "refractive_index": 1.75, "principal_refractive_indices": [1.707, 1.772, 1.775], "birefringence": 0.068, "reflectance_below_the_gap": 0.075, "electronic_polarisability_Å3_per_formula_unit": 15.6, "electronic_permittivity_tensor": [[2.92, 0, 0.03], [0, 3.15, 0], [0.03, 0, 3.14]], "born_charges_e": [{"site": "La", "mean": 4.01, "tensor": [[3.44, -0.14, 0.08], [-0.17, 4.34, 0.13], [0.06, 0.13, 4.26]]}, {"site": "Si", "mean": 3.45, "tensor": [[3.55, -0.02, 0.02], [0.05, 3.41, 0.03], [0.08, -0.04, 3.39]]}, {"site": "O1", "mean": -2.02, "tensor": [[-1.72, 0.68, 0.51], [0.76, -2.56, -0.78], [0.53, -0.8, -1.79]]}, {"site": "O2", "mean": -2.17, "tensor": [[-2.23, -0.8, -0.41], [-0.74, -2.1, 0.21], [-0.44, 0.25, -2.18]]}, {"site": "O3", "mean": -2.16, "tensor": [[-1.97, 0.17, 0.68], [0.15, -2.46, -0.2], [0.68, -0.24, -2.06]]}, {"site": "O4", "mean": -2.13, "tensor": [[-1.94, -0.49, -0.62], [-0.53, -1.91, -0.12], [-0.66, -0.01, -2.52]]}]}, "measured": ["Measured on La2Si2O7 (phase not stated): refractive index 1.762 (at 589 nm, greatest principal value).", "Measured on La2Si2O7 (phase not stated): refractive index 1.752 (at 589 nm, least principal value)."], "ground_state": {"method": "r²SCAN", "program": "dft", "energy_above_hull_meV_per_atom": 57, "magnetic_order": "none"}, "notes_on_the_results": {"notes": ["The field's k-mesh was a little too coarse. So HSE06's response is corrected by two thirds of the change that r²SCAN shows from that mesh to a converged one, since HSE06's electronic permittivity changed by about that share in our tests. Uncorrected, the mean electronic permittivity is 3.05.", "The remaining notes are on the crystal's structure and ground state.", "The crystal lies 57 meV per atom above another structure of this formula, in space group P4_1."]}, "run_times": {"this_property": ["HSE06 single point (22 atoms, 8 k-points): 13 s on 16 vCPUs (AMD EPYC).", "HSE06 DFPT permittivity and Born charges with their ground state (22 atoms, 8 k-points): 7.9 min on 16 vCPUs (AMD EPYC).", "r²SCAN DFPT permittivity and Born charges with their ground state (22 atoms, 8 k-points): 32 s on 16 vCPUs (AMD EPYC).", "r²SCAN DFPT permittivity and Born charges with their ground state (22 atoms, 30 k-points, further k-points of its own for the field's response): 18 s on 16 vCPUs (AMD EPYC).", "Together these used 2.4 vCPU-hours."]}}